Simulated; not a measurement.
{"material": "amorphous SiO₂/largely crystalline HfO₂ with an oxide layer of 75% Rb and 25% Y", "family": "dipole layers between amorphous silica and largely crystalline hafnia", "design": {"dopant": "Rb", "codopant": "Y", "share": 25}, "added_cations_1e14_per_cm2": {"Rb": 5.44, "Y": 1.81}, "method": "Learned potentials made this structure. NEP89 quenched the two films, and PET-MAD relaxed them, and then, with every mass set to 25 u, melted the middle of the stack at 5000 K, held it at 3200 K for 4.5 ps, cooled it to 1400 K in 9 ps and then to 100 K, and relaxed it. r²SCAN at 500 eV (PAW, Γ point, dipole correction) then relaxed it for up to 12 steps, towards 0.12 eV/Å. Atoms tagged 0 stayed where the potentials put them, and those tagged 2 moved as one body. The undoped stacks' and crystalline oxides' values were calculated beforehand in the DFT code, with the same PAW files. A threshold shift is the vacuum step of a blank, which is the same stack with a layer of HfO₂, less this stack's.", "check_against_measurements": "This method missed its check: for six elements, differences between mean shifts were 0.32 V off, where 0.25 was allowed and predicting no change gives 0.44. That supports a large change's direction, and not its size. The other quantities are unchecked. No measured shift was compared for Rb. Measured with Y alone, in other stacks: −0.14 V for 0.1 nm of its oxide, and −0.22 V for 0.7 nm (Zheng et al., IEEE Transactions on Electron Devices, 2022).", "limits": "There is no silicon channel, gate metal or fixed charge, and the layer was put at the interface by hand. The potentials have no explicit long-range electrostatics. PET-MAD's energies favour large dipoles more than r²SCAN's do, so it probably exaggerates differences between layers. The slab's free faces can set its gap. The melt's height is fixed by an assumed volume for each oxide, which the added thickness mostly repeats.", "note": "This is one small glass. Its step scatters from glass to glass by 0.6 to 1.2 V, depending on the layer, so only the mean of many is a prediction. A state's shares are as the DFT code divides it among the atoms, and another division would give other shares.", "zero_of_the_shifts": "The blank only adds HfO₂ to HfO₂, which should shift nothing, yet its vacuum step lies 0.26 ± 0.05 V from that of the stack with no layer, for an unknown cause. So the zero of these shifts is unsure by about that much, and those from the blank were mostly more negative than the measured ones.", "threshold_shift_of_all_cells_V": {"mean": -1.668, "standard_error": 0.107, "cells": 122, "mean_from_the_stack_with_no_layer": -1.406}, "left_out_of_the_mean_because": "the gap was under 0.2 eV", "r2SCAN": {"vacuum_step_hafnia_less_silica_eV": 4.214, "slab_gap_eV": 0.049, "highest_filled_state_shares": {"O": 0.94, "Si": 0.0, "Hf": 0.06, "Rb": 0.0, "Y": 0.0}, "lowest_empty_state_shares": {"O": 0.69, "Si": 0.25, "Hf": 0.0, "Rb": 0.06, "Y": 0.0}, "threshold_shift_V": -6.12, "largest_force_left_eV_per_angstrom": 0.428, "dopants": {"Rb": {"effective_coordination_number": 6.04, "oxygen_bond_angstrom": 3.003, "share_of_its_oxygens_on_Si": 0.63, "share_of_its_oxygens_on_Hf": 0.37}, "Y": {"effective_coordination_number": 5.56, "oxygen_bond_angstrom": 2.275, "share_of_its_oxygens_on_Si": 0.08, "share_of_its_oxygens_on_Hf": 0.92}}, "Si_O_Si_bridges": 47, "oxygens_on_one_Si": 2, "O_O_bonds": 0}, "structure_from_the_learned_potentials": {"cell_angstrom": [10.5, 10.5, 30.0], "elements": "O O O O O Si O Si O O O O Si O Si O Si O Si O O O O Si O Si Si Si O Si O O O Si O Si Si O Si Si O O Si O O Si O Si O O O O O O O Si Si O O O O Si O O O O O O Si O O Si O Hf O O O O Hf Hf O O Hf O O Hf O O Hf O Hf O O O O O Hf O Hf O O O O O O O Hf O O O Hf Hf Hf O O Hf O Hf Hf O O O Hf Hf Hf O O O O O O Hf Hf Hf O O Hf O O O O O O Hf O Rb O Rb Y O Rb O Rb O O Rb Y Rb", "tags": "00010111010101100110000000010110111000000010110111001100010111111011110112222121121122112121222212112222122121122112121222111122211211121111121211111111111111", "positions_angstrom": [[1.98, 3.914, 8.155], [7.871, 2.614, 8.273], [5.545, 5.747, 6.777], [4.773, 7.799, 10.263], [4.013, 0.08, 6.197], [1.184, 1.622, 12.045], [3.618, 2.88, 10.658], [0.571, 4.736, 11.884], [9.98, 6.447, 5.395], [8.379, 2.626, 12.874], [4.756, 4.007, 8.545], [5.301, 1.101, 11.639], [0.583, 4.335, 8.885], [6.737, 9.559, 10.373], [3.956, 8.59, 11.445], [0.914, 9.46, 9.135], [7.845, 2.907, 6.658], [0.726, 3.149, 11.99], [2.072, 10.494, 9.724], [8.814, 4.104, 6.137], [8.344, 1.584, 5.823], [6.611, 7.559, 8.454], [1.002, 4.284, 5.742], [5.262, 9.753, 6.813], [1.362, 9.98, 6.621], [8.335, 0.04, 6.345], [10.143, 5.045, 6.236], [8.793, 1.213, 12.188], [5.351, 8.254, 6.19], [5.338, 4.676, 12.559], [10.333, 0.855, 12.681], [2.798, 0.661, 8.449], [9.551, 5.078, 12.469], [6.213, 10.281, 11.788], [2.694, 1.478, 12.655], [9.176, 7.733, 6.034], [5.084, 4.227, 6.975], [10.095, 8.07, 7.33], [2.203, 3.553, 6.567], [0.196, 9.522, 7.686], [6.27, 3.27, 6.407], [4.989, 9.603, 8.4], [4.084, 2.143, 12.019], [9.394, 0.018, 7.6], [8.74, 1.386, 10.561], [4.1, 4.351, 10.009], [2.123, 1.965, 6.262], [2.865, 6.489, 13.225], [7.63, 0.105, 12.561], [3.037, 5.473, 10.028], [6.756, 10.362, 6.684], [8.835, 9.25, 5.416], [2.871, 7.662, 12.081], [5.158, 9.19, 12.396], [10.26, 2.956, 9.058], [2.582, 0.539, 6.849], [6.294, 7.138, 6.907], [3.147, 9.763, 10.652], [7.734, 7.048, 6.226], [4.357, 5.782, 13.192], [8.216, 3.924, 10.592], [8.236, 4.12, 12.24], [6.949, 4.828, 12.936], [1.667, 5.475, 12.734], [1.236, 1.058, 10.543], [10.331, 5.324, 7.838], [5.412, 4.718, 10.949], [0.46, 5.137, 10.294], [8.752, 2.711, 9.619], [4.788, 3.202, 13.036], [3.7, 4.014, 6.159], [5.819, 8.644, 9.396], [2.136, 10.325, 17.781], [1.762, 7.356, 23.077], [5.259, 0.673, 24.605], [0.011, 0.987, 22.778], [5.258, 3.48, 24.542], [5.378, 4.758, 19.585], [8.762, 2.106, 23.072], [5.629, 1.177, 19.148], [1.724, 7.352, 20.878], [1.759, 0.674, 24.6], [5.727, 6.298, 18.304], [2.38, 2.546, 16.304], [5.263, 8.734, 24.551], [5.263, 7.357, 23.081], [5.044, 6.878, 16.589], [1.769, 6.133, 16.93], [3.512, 10.022, 24.176], [10.281, 5.19, 18.421], [0.013, 10.024, 24.174], [3.568, 1.752, 18.917], [3.511, 0.988, 22.784], [8.762, 5.921, 24.602], [5.257, 5.92, 24.604], [7.016, 8.765, 22.599], [3.45, 0.934, 16.79], [0.011, 6.24, 22.782], [8.872, 1.406, 18.859], [8.56, 0.814, 17.087], [1.76, 5.92, 24.598], [3.511, 6.24, 22.782], [1.758, 3.481, 24.537], [7.011, 6.241, 22.789], [3.396, 7.444, 18.76], [3.505, 3.51, 22.587], [0.009, 4.77, 24.167], [5.277, 7.549, 20.982], [0.011, 8.761, 22.596], [2.232, 4.494, 19.03], [1.594, 1.035, 19.401], [3.507, 4.77, 24.168], [5.26, 2.106, 23.075], [4.977, 9.871, 19.914], [8.223, 5.298, 20.468], [7.013, 10.023, 24.18], [5.423, 2.317, 20.911], [1.76, 2.105, 23.069], [6.852, 8.868, 20.479], [1.765, 8.732, 24.546], [8.76, 3.482, 24.541], [0.006, 3.511, 22.584], [1.544, 6.3, 18.85], [8.782, 6.364, 18.991], [0.144, 8.83, 20.495], [10.2, 0.074, 19.698], [7.009, 3.514, 22.589], [7.012, 0.991, 22.791], [8.763, 8.733, 24.554], [8.59, 2.338, 20.914], [0.271, 2.263, 18.344], [7.01, 4.771, 24.173], [7.129, 3.675, 20.506], [3.534, 8.561, 20.434], [10.272, 3.797, 15.764], [8.766, 0.674, 24.602], [1.016, 3.809, 17.171], [1.879, 2.195, 20.979], [7.019, 7.771, 18.832], [7.13, 2.607, 18.779], [7.378, 0.082, 19.626], [3.52, 8.764, 22.595], [3.717, 9.892, 15.599], [8.763, 7.36, 23.082], [1.988, 9.865, 20.53], [2.756, 7.097, 8.095], [8.746, 7.968, 20.862], [8.907, 7.015, 10.126], [3.203, 7.92, 16.439], [5.408, 1.045, 17.198], [10.188, 6.373, 15.192], [10.446, 7.722, 18.842], [6.695, 9.455, 16.147], [7.47, 5.596, 17.661], [2.436, 7.158, 14.554], [0.198, 0.753, 15.649], [3.568, 3.538, 20.346], [7.435, 3.234, 16.1]]}, "structure_after_r2SCAN": {"cell_angstrom": [10.5, 10.5, 30.0], "elements": "O O O O O Si O Si O O O O Si O Si O Si O Si O O O O Si O Si Si Si O Si O O O Si O Si Si O Si Si O O Si O O Si O Si O O O O O O O Si Si O O O O Si O O O O O O Si O O Si O Hf O O O O Hf Hf O O Hf O O Hf O O Hf O Hf O O O O O Hf O Hf O O O O O O O Hf O O O Hf Hf Hf O O Hf O Hf Hf O O O Hf Hf Hf O O O O O O Hf Hf Hf O O Hf O O O O O O Hf O Rb O Rb Y O Rb O Rb O O Rb Y Rb", "tags": "00010111010101100110000000010110111000000010110111001100010111111011110112222121121122112121222212112222122121122112121222111122211211121111121211111111111111", "positions_angstrom": [[1.98, 3.914, 8.155], [7.871, 2.614, 8.273], [5.545, 5.747, 6.777], [4.769, 7.825, 10.333], [4.013, 0.08, 6.197], [1.256, 1.61, 12.09], [3.623, 2.944, 10.662], [0.673, 4.74, 11.893], [9.98, 6.447, 5.395], [8.488, 2.649, 12.855], [4.756, 4.007, 8.545], [5.379, 1.164, 11.506], [0.583, 4.335, 8.885], [6.764, 9.548, 10.356], [3.977, 8.61, 11.548], [0.914, 9.46, 9.135], [7.845, 2.907, 6.658], [0.83, 3.153, 12.08], [2.08, 10.496, 9.74], [8.814, 4.104, 6.137], [8.344, 1.584, 5.823], [6.611, 7.559, 8.454], [1.002, 4.284, 5.742], [5.262, 9.753, 6.813], [1.362, 9.98, 6.621], [8.335, 0.04, 6.345], [10.143, 5.045, 6.236], [8.858, 1.23, 12.175], [5.351, 8.254, 6.19], [5.442, 4.677, 12.546], [10.384, 0.806, 12.625], [2.798, 0.661, 8.449], [9.656, 5.084, 12.489], [6.257, 10.333, 11.75], [2.798, 1.44, 12.612], [9.176, 7.733, 6.034], [5.084, 4.227, 6.975], [10.095, 8.07, 7.33], [2.203, 3.553, 6.567], [0.196, 9.522, 7.686], [6.27, 3.27, 6.407], [4.989, 9.603, 8.4], [4.151, 2.165, 11.984], [9.394, 0.018, 7.6], [8.764, 1.381, 10.54], [4.142, 4.391, 10.016], [2.123, 1.965, 6.262], [2.988, 6.432, 13.413], [7.694, 0.109, 12.509], [3.104, 5.541, 9.981], [6.756, 10.362, 6.684], [8.835, 9.25, 5.416], [2.983, 7.782, 12.44], [5.187, 9.304, 12.4], [10.26, 2.956, 9.058], [2.582, 0.539, 6.849], [6.294, 7.138, 6.907], [3.074, 9.679, 10.683], [7.734, 7.048, 6.226], [4.488, 5.793, 13.171], [8.267, 3.931, 10.59], [8.33, 4.146, 12.226], [7.044, 4.856, 12.882], [1.794, 5.531, 12.658], [1.288, 1.098, 10.549], [10.331, 5.324, 7.838], [5.461, 4.732, 10.93], [0.53, 5.111, 10.3], [8.757, 2.718, 9.621], [4.866, 3.208, 12.995], [3.7, 4.014, 6.159], [5.813, 8.624, 9.414], [3.586, 8.505, 17.894], [3.008, 5.59, 23.245], [6.506, -1.093, 24.773], [1.258, -0.779, 22.946], [6.505, 1.714, 24.71], [6.621, 3.022, 19.682], [10.009, 0.34, 23.24], [6.864, -0.578, 19.354], [2.977, 5.58, 20.982], [3.006, -1.092, 24.768], [6.914, 4.601, 18.412], [3.651, 0.851, 16.446], [6.51, 6.967, 24.719], [6.509, 5.591, 23.249], [6.249, 5.338, 16.732], [2.984, 4.916, 16.983], [4.759, 8.256, 24.344], [11.569, 3.49, 18.426], [1.26, 8.258, 24.342], [4.818, 0.036, 19.059], [4.758, -0.778, 22.952], [10.008, 4.155, 24.77], [6.503, 4.154, 24.772], [8.262, 6.999, 22.767], [4.772, -0.711, 16.91], [1.258, 4.474, 22.95], [10.124, -0.407, 19.078], [9.864, -0.96, 17.279], [3.006, 4.154, 24.766], [4.758, 4.474, 22.95], [3.004, 1.714, 24.705], [8.257, 4.475, 22.957], [4.738, 5.684, 18.934], [4.751, 1.744, 22.755], [1.255, 3.003, 24.335], [6.537, 5.781, 21.151], [1.258, 6.994, 22.764], [3.562, 2.805, 18.904], [2.906, -0.768, 19.598], [4.754, 3.004, 24.336], [6.507, 0.34, 23.243], [6.217, 8.123, 20.122], [9.513, 3.5, 20.562], [8.259, 8.257, 24.348], [6.632, 0.6, 21.055], [3.007, 0.339, 23.237], [8.097, 7.095, 20.674], [3.011, 6.965, 24.714], [10.006, 1.716, 24.709], [1.253, 1.745, 22.752], [2.82, 4.639, 18.876], [10.013, 4.618, 19.119], [1.39, 7.034, 20.679], [11.485, -1.727, 19.86], [8.256, 1.748, 22.757], [8.258, -0.775, 22.959], [10.01, 6.966, 24.722], [9.838, 0.578, 21.069], [1.54, 0.425, 18.523], [8.256, 3.005, 24.341], [8.369, 1.916, 20.683], [4.799, 6.776, 20.632], [11.516, 2.039, 15.896], [10.013, -1.092, 24.77], [2.194, 1.945, 17.376], [3.128, 0.454, 21.098], [8.238, 6.01, 19.008], [8.385, 0.826, 18.968], [8.615, -1.706, 19.775], [4.766, 6.998, 22.763], [5.006, 8.364, 15.585], [10.009, 5.594, 23.25], [3.251, 8.09, 20.702], [2.732, 7.108, 8.078], [9.983, 6.18, 21.009], [9.373, 7.959, 11.319], [4.41, 6.531, 16.687], [6.706, -0.682, 17.381], [11.143, 4.696, 15.708], [11.661, 5.971, 18.992], [8.091, 7.646, 16.58], [8.702, 3.924, 17.734], [2.591, 6.669, 14.876], [1.536, -1.131, 15.833], [4.786, 1.851, 20.463], [8.719, 1.44, 16.359]]}, "run_times": ["melt and quench of 2 cells with the learned potential PET-MAD, 64 runs (158 atoms): 3,027 to 5,849 s each on 4 vCPUs (AMD EPYC).", "r²SCAN relaxation, 123 runs (158 atoms): 144 to 1,060 s each on 16 vCPUs (AMD EPYC, Intel Xeon).", "HSE06 single point, 4 runs (158 atoms): 428 to 952 s each on 16 vCPUs (AMD EPYC, Intel Xeon)."]}